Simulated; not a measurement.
{"material": "Mg on InAlAs₂(110)", "family": "semiconductors under one contact", "design": {"semiconductor": "InAlAs2", "face": "(110)", "contact": "Mg"}, "name": "Mg on InAlAs₂(110)", "semiconductor": "InAlAs2", "semiconductor_face": "(110)", "contact": "Mg", "contact_structure": "hcp", "contact_space_group": "P6_3/mmc", "spin": "none, so any magnetic order is left out", "terminating_element": null, "segregated_element": null, "method": "Periodic cells of alternating semiconductor and contact, each with two interfaces and its own orientation of the contact, which takes the strain. The learned potential PET-MAD chose each cell's endings and arrangement. Our DFT code then relaxed all but the semiconductor's middle in r²SCAN (PAW, 480 eV). A barrier joins r²SCAN's Fermi level to the bulk's HSE06 band edges through the electrostatic potential in that middle, with spin–orbit coupling in the valence edge. It and the interface energy are means of the cell's two interfaces. The interface energy is against the bulk semiconductor and the strained contact, whose strain energy is the learned potential's, at the chemical potentials given, which are in the middle of any range that is left free, and against the pure element for any added atoms. That with no reservoir has each cell at the potentials that favour it least, of those that the two crystals allow with the difference between the two mixed elements held as given. A relaxation has settled once its forces are under 0.12 eV/Å and the next step promises under 0.03 eV, or once they are under 0.35 eV/Å and two steps have gained under 0.03 eV.", "check_against_measurements": {"summary": "The calculated electron barriers were compared with 84 published values, for cleanly laid metals and a few silicides on 16 semiconductors, and their difference between two semiconductors under one contact was 0.42 eV off (root mean square), or 0.38 eV without two partly finished cases. Diamond, SiC, GaN and ZnO were then set aside, as their barriers had been 0.6 to 1.2 eV off in separate checks of changing the contact, and on the other eleven it was 0.30 eV off, against 0.58 eV for predicting none, with barriers that were 0.16 eV too low on average, and nearly 0.4 eV on ZnS, ZnTe and CdTe. The difference between two contacts on one III–V crystal was worse than predicting none, and so was that between two nitrides or other such compounds on Si or Ge. On Ge, counting a later comparison, six of the seven contacts that were calculated under 0.35 eV measure 0.49 to 0.60. The ordered alloys, InAs, GaSb, AlSb, AlP, BP, BAs, BeTe, CdSe, the polar faces of CdS, compound contacts on any of these but Si and Ge, hole barriers, interface energies and the effect of changing the face are unchecked.", "properties": {"electron barrier": {"bar": "missed, with an error in a change of 0.42 eV, against a bar of 0.40 and 1.50 for predicting no change, once two partly finished cases are counted", "least_change_taken_as_resolved": "0.45 eV"}}, "failed": {"a barrier's change between two contacts on one III–V crystal": "an error in a change of 0.22 eV, against a bar of 0.40 and 0.17 for predicting no change", "a barrier's change between two nitrides or other such compounds on Si or Ge": "an error in a change of 0.36 eV, against a bar of 0.40 and 0.26 for predicting no change"}}, "notes": ["arsenic's chemical potential is against its layers as r²SCAN relaxed them, which lie much further apart than in grey arsenic", "every interface is clean and at 0 K; the search lets the outer 3 to 4 Å of each crystal mix, which for a reactive metal can take up most or all of the contact, as that may be only 11 Å thick", "the search is short and can miss the lowest arrangement, and the barriers have no image lowering or band bending", "the k-mesh is shifted to leave out the zone's centre, so states at a band's very edge aren't sampled; a negative barrier means that the Fermi level lies in the band, and its size is rough", "VASP supplied the band edges' small steps from the k-mesh to the true extrema, and the spin–orbit shift", "the two mixed elements' chemical potentials differ as the energies of formation of InAs and AlAs do, or as nearly as the contact allows", "InAlAs₂ is an ordered crystal, which stands for the alloy with equal parts"], "caution": "Some of these results are doubtful; see the notes after them.", "electron_barrier_eV": 0.27, "hole_barrier_eV": 1.09, "hse06_band_gap_eV": 1.36, "interface_energy_J_per_m2": -0.59, "interface_energy_with_no_reservoir_J_per_m2": -0.28, "values_are": "means over the cells", "cells_without_a_result": 0, "barrier_standard_error_eV": 0.13, "barrier_standard_error_is": "from the difference between a cell's two interfaces", "chemical_potentials_against_the_elements_eV": {"In": -0.37, "Al": -0.85, "As": -0.37, "Mg": 0.0}, "cells": [{"contact_face": "(10-11)", "contact_strains_percent": [4.1, -4.9], "area_angstrom2": 73.6, "formula": "Al15As39In16Mg47", "electron_barrier_eV": 0.14, "hole_barrier_eV": 1.22, "interface_energy_J_per_m2": -0.67, "rough_electron_barriers_at_the_semiconductors_upper_and_lower_faces_from_the_field_in_its_middle_eV": [-0.3, 0.59], "depth_of_the_deepest_atom_whose_bonding_differs_from_the_bulks_angstrom": 4.1, "k_mesh": [4, 4, 1], "largest_force_eV_per_angstrom": 0.097, "relaxation_settled": true, "thickest_mixed_layer_angstrom": 4.7, "contact_atoms": 47, "contact_atoms_over_3.6_angstrom_from_the_semiconductors": 18, "structure_from_the_learned_potential": {"lattice_angstrom": [[4.156, 5.901, 0.0], [-8.311, 5.901, 0.0], [-4.593, 2.513, 38.669]], "species": ["Mg", "Mg", "Mg", "Mg", "Mg", "Mg", "Mg", "Mg", "As", "As", "As", "Mg", "Mg", "As", "Mg", "As", "Mg", "Mg", "Mg", "As", "As", "As", "In", "In", "In", "Al", "Al", "Al", "As", "As", "As", "As", "As", "As", "In", "In", "In", "Al", "As", "Al", "As", "Al", "As", "As", "As", "As", "In", "In", "In", "Al", "As", "Al", "As", "Al", "As", "As", "As", "As", "In", "In", "In", "Al", "As", "Al", "As", "Al", "As", "As", "As", "As", "In", "In", "In", "Al", "Al", "As", "Al", "Mg", "As", "As", "Mg", "Mg", "As", "As", "As", "Mg", "Mg", "Mg", "Mg", "Mg", "Mg", "As", "In", "Mg", "Mg", "Mg", "Mg", "Mg", "Mg", "Mg", "Mg", "Mg", "Mg", "Mg", "Mg", "Mg", "Mg", "Mg", "Mg", "Mg", "Mg", "Mg", "Mg", "Mg", "Mg", "Mg", "Mg"], "cartesian_positions_angstrom": [[1.177, 6.226, -15.252], [0.01, 9.023, -15.479], [-5.031, 6.252, -15.12], [-6.125, 9.187, -15.332], [-4.026, 12.584, -15.2], [-1.921, 7.0, -14.455], [-3.087, 9.718, -14.966], [-1.116, 3.368, -14.295], [-3.208, 4.835, -13.793], [1.137, 4.528, -13.213], [-6.766, 5.776, -13.067], [-0.992, 9.684, -12.344], [3.376, 5.38, -11.794], [-2.109, 7.466, -11.646], [0.862, 2.236, -11.947], [-1.764, 2.016, -11.721], [0.358, 6.397, -11.401], [-2.101, 4.746, -11.379], [-4.726, 6.751, -11.244], [-4.142, 4.623, -9.506], [-4.188, 10.505, -9.386], [0.088, 4.614, -9.382], [-2.125, 8.897, -9.336], [-6.138, 8.72, -9.468], [-1.951, 2.908, -9.185], [-4.178, 5.898, -7.3], [-4.127, 11.76, -7.282], [-0.022, 5.867, -7.274], [-2.08, 7.243, -7.303], [-6.24, 7.252, -7.282], [2.078, 7.182, -7.21], [-4.156, 4.554, -5.194], [-4.156, 10.455, -5.194], [0.0, 4.554, -5.194], [-2.078, 8.852, -5.194], [2.078, 2.951, -5.194], [-2.078, 2.951, -5.194], [-4.156, 5.901, -3.117], [-2.078, 7.249, -3.117], [4.156, 5.901, -3.117], [-6.233, 7.249, -3.117], [0.0, 5.901, -3.117], [2.078, 7.249, -3.117], [-4.156, 4.554, -1.039], [-4.156, 10.455, -1.039], [0.0, 4.554, -1.039], [-2.078, 8.852, -1.039], [2.078, 2.951, -1.039], [-2.078, 2.951, -1.039], [-4.156, 5.901, 1.039], [-2.078, 7.249, 1.039], [4.156, 5.901, 1.039], [-6.233, 7.249, 1.039], [0.0, 5.901, 1.039], [2.078, 7.249, 1.039], [-4.156, 4.554, 3.117], [-4.156, 10.455, 3.117], [0.0, 4.554, 3.117], [-2.078, 8.852, 3.117], [-6.233, 8.852, 3.117], [-2.078, 2.951, 3.117], [-4.156, 5.901, 5.194], [-2.078, 7.249, 5.194], [4.156, 5.901, 5.194], [-6.233, 7.249, 5.194], [0.0, 5.901, 5.194], [2.078, 7.249, 5.194], [-4.186, 10.505, 7.311], [0.031, 4.572, 7.301], [-4.155, 4.565, 7.34], [-1.991, 2.967, 7.19], [-2.189, 8.848, 7.249], [-6.216, 8.838, 7.29], [-4.1, 11.823, 9.414], [-4.169, 6.001, 9.44], [2.045, 7.256, 9.321], [-0.033, 5.818, 9.44], [0.005, 8.893, 9.496], [-6.222, 7.339, 9.471], [-2.07, 7.337, 9.502], [-1.732, 2.877, 11.359], [-6.159, 9.064, 11.379], [-4.092, 4.576, 11.542], [-4.143, 10.736, 11.593], [0.077, 4.733, 11.632], [-2.302, 8.882, 11.689], [-6.179, 6.057, 12.59], [-1.982, 5.295, 13.25], [2.153, 5.506, 13.339], [-0.548, 2.355, 13.982], [0.613, 8.345, 13.792], [-1.988, 7.795, 14.049], [-5.913, 8.424, 14.214], [-3.911, 6.93, 15.874], [-4.654, 10.01, 16.28], [2.305, 6.878, 16.347], [-2.543, 4.021, 16.208], [-0.716, 6.591, 16.059], [-1.511, 9.731, 15.848], [-7.071, 6.566, 16.067], [0.589, 3.882, 16.172], [-4.966, 5.293, 18.413], [-5.989, 8.204, 18.482], [1.264, 5.263, 18.7], [0.249, 8.246, 18.43], [-3.959, 11.66, 18.871], [-0.807, 2.803, 18.752], [-1.889, 5.744, 18.705], [-2.884, 8.672, 18.589], [-7.275, 7.568, 21.312], [-0.064, 4.553, 21.359], [-1.126, 7.498, 21.138], [-2.123, 10.498, 21.276], [2.062, 7.036, 21.024], [-3.122, 4.032, 20.891], [-4.189, 6.933, 20.927], [-5.245, 9.792, 20.978]]}, "structure_relaxed_in_r2scan": {"lattice_angstrom": [[4.156, 5.901, 0.0], [-8.311, 5.901, 0.0], [-4.621, 2.502, 38.708]], "species": ["Mg", "Mg", "Mg", "Mg", "Mg", "Mg", "Mg", "Mg", "As", "As", "As", "Mg", "Mg", "As", "Mg", "As", "Mg", "Mg", "Mg", "As", "As", "As", "In", "In", "In", "Al", "Al", "Al", "As", "As", "As", "As", "As", "As", "In", "In", "In", "Al", "As", "Al", "As", "Al", "As", "As", "As", "As", "In", "In", "In", "Al", "As", "Al", "As", "Al", "As", "As", "As", "As", "In", "In", "In", "Al", "As", "Al", "As", "Al", "As", "As", "As", "As", "In", "In", "In", "Al", "Al", "As", "Al", "Mg", "As", "As", "Mg", "Mg", "As", "As", "As", "Mg", "Mg", "Mg", "Mg", "Mg", "Mg", "As", "In", "Mg", "Mg", "Mg", "Mg", "Mg", "Mg", "Mg", "Mg", "Mg", "Mg", "Mg", "Mg", "Mg", "Mg", "Mg", "Mg", "Mg", "Mg", "Mg", "Mg", "Mg", "Mg", "Mg", "Mg"], "cartesian_positions_angstrom": [[1.166, 6.222, -15.316], [0.035, 9.066, -15.545], [-5.057, 6.222, -15.205], [-6.088, 9.202, -15.38], [-4.026, 12.645, -15.185], [-2.023, 7.042, -14.644], [-3.071, 9.798, -15.112], [-1.027, 3.67, -14.679], [-3.21, 4.863, -13.793], [1.183, 4.547, -13.248], [-6.803, 5.778, -13.083], [-1.116, 9.514, -12.686], [3.373, 5.416, -11.749], [-2.153, 7.426, -11.586], [0.799, 2.27, -12.004], [-1.811, 2.014, -11.689], [0.32, 6.375, -11.396], [-2.175, 4.714, -11.388], [-4.773, 6.63, -11.27], [-4.138, 4.623, -9.428], [-4.191, 10.482, -9.367], [0.069, 4.598, -9.365], [-2.099, 8.903, -9.36], [-6.158, 8.705, -9.504], [-1.97, 2.887, -9.175], [-4.162, 5.914, -7.292], [-4.123, 11.757, -7.295], [-0.024, 5.874, -7.284], [-2.072, 7.266, -7.291], [-6.24, 7.255, -7.275], [2.083, 7.176, -7.187], [-4.156, 4.554, -5.194], [-4.156, 10.455, -5.194], [0.0, 4.554, -5.194], [-2.078, 8.852, -5.194], [2.078, 2.951, -5.194], [-2.078, 2.951, -5.194], [-4.156, 5.901, -3.117], [-2.078, 7.249, -3.117], [4.156, 5.901, -3.117], [-6.233, 7.249, -3.117], [0.0, 5.901, -3.117], [2.078, 7.249, -3.117], [-4.156, 4.554, -1.039], [-4.156, 10.455, -1.039], [0.0, 4.554, -1.039], [-2.078, 8.852, -1.039], [2.078, 2.951, -1.039], [-2.078, 2.951, -1.039], [-4.156, 5.901, 1.039], [-2.078, 7.249, 1.039], [4.156, 5.901, 1.039], [-6.233, 7.249, 1.039], [0.0, 5.901, 1.039], [2.078, 7.249, 1.039], [-4.156, 4.554, 3.117], [-4.156, 10.455, 3.117], [0.0, 4.554, 3.117], [-2.078, 8.852, 3.117], [-6.233, 8.852, 3.117], [-2.078, 2.951, 3.117], [-4.156, 5.901, 5.194], [-2.078, 7.249, 5.194], [4.156, 5.901, 5.194], [-6.233, 7.249, 5.194], [0.0, 5.901, 5.194], [2.078, 7.249, 5.194], [-4.183, 10.522, 7.305], [0.031, 4.587, 7.283], [-4.156, 4.574, 7.336], [-1.99, 2.965, 7.21], [-2.189, 8.852, 7.262], [-6.215, 8.849, 7.289], [-4.083, 11.832, 9.439], [-4.191, 6.01, 9.456], [2.06, 7.278, 9.33], [-0.015, 5.827, 9.436], [-0.002, 8.893, 9.52], [-6.225, 7.361, 9.435], [-2.074, 7.328, 9.483], [-1.733, 2.917, 11.393], [-6.171, 9.028, 11.411], [-4.106, 4.589, 11.524], [-4.131, 10.72, 11.592], [0.102, 4.779, 11.618], [-2.295, 8.863, 11.707], [-6.196, 5.951, 12.789], [-1.949, 5.221, 13.319], [2.171, 5.43, 13.409], [-0.526, 2.255, 13.956], [0.675, 8.258, 13.855], [-1.945, 7.755, 14.057], [-5.89, 8.387, 14.192], [-3.894, 6.91, 15.913], [-4.666, 9.99, 16.257], [2.331, 6.891, 16.373], [-2.53, 3.986, 16.253], [-0.682, 6.563, 16.092], [-1.503, 9.676, 15.864], [-7.043, 6.515, 16.057], [0.57, 3.795, 16.148], [-5.004, 5.27, 18.436], [-5.989, 8.158, 18.441], [1.249, 5.228, 18.647], [0.21, 8.224, 18.455], [-3.972, 11.674, 18.841], [-0.809, 2.811, 18.755], [-1.926, 5.754, 18.742], [-2.915, 8.688, 18.606], [-7.292, 7.582, 21.271], [-0.106, 4.543, 21.308], [-1.161, 7.528, 21.157], [-2.168, 10.516, 21.246], [2.075, 7.022, 20.953], [-3.152, 4.019, 20.911], [-4.23, 6.913, 20.943], [-5.279, 9.81, 20.923]]}}, {"contact_face": "(10-11)", "contact_strains_percent": [4.3, -5.1], "area_angstrom2": 73.6, "formula": "Al15As39In15Mg48", "electron_barrier_eV": 0.46, "hole_barrier_eV": 0.9, "interface_energy_J_per_m2": -0.64, "rough_electron_barriers_at_the_semiconductors_upper_and_lower_faces_from_the_field_in_its_middle_eV": [0.38, 0.54], "k_mesh": [4, 4, 1], "largest_force_eV_per_angstrom": 0.076, "relaxation_settled": true, "thickest_mixed_layer_angstrom": 3.7, "contact_atoms": 48, "contact_atoms_over_3.6_angstrom_from_the_semiconductors": 22, "structure_from_the_learned_potential": {"lattice_angstrom": [[4.156, 5.901, 0.0], [-8.311, 5.901, 0.0], [4.92, -1.867, 38.83]], "species": ["Mg", "Mg", "Mg", "Mg", "Mg", "Mg", "Mg", "Mg", "As", "As", "Mg", "Mg", "As", "Mg", "Mg", "Mg", "Mg", "Mg", "As", "As", "Mg", "As", "In", "As", "As", "In", "In", "Al", "Al", "Al", "As", "As", "As", "As", "As", "As", "In", "In", "In", "Al", "As", "Al", "As", "Al", "As", "As", "As", "As", "In", "In", "In", "Al", "As", "Al", "As", "Al", "As", "As", "As", "As", "In", "In", "In", "Al", "As", "Al", "As", "Al", "As", "As", "As", "As", "In", "In", "In", "Al", "Al", "Al", "As", "As", "As", "Mg", "As", "As", "Mg", "As", "Mg", "Mg", "Mg", "Mg", "Mg", "Mg", "As", "Mg", "Mg", "Mg", "Mg", "Mg", "Mg", "Mg", "Mg", "Mg", "Mg", "Mg", "Mg", "Mg", "Mg", "Mg", "Mg", "Mg", "Mg", "Mg", "Mg", "Mg", "Mg", "Mg", "Mg"], "cartesian_positions_angstrom": [[-5.739, 9.196, -16.103], [-0.711, 3.228, -16.097], [-2.724, 9.147, -16.097], [-3.872, 3.214, -15.866], [3.981, 6.127, -15.567], [-5.373, 6.156, -15.456], [0.886, 6.006, -15.544], [-2.225, 6.039, -15.467], [2.544, 4.779, -13.752], [-1.591, 9.893, -13.795], [1.047, 2.515, -13.734], [-1.976, 3.352, -13.431], [-2.024, 5.876, -12.781], [-4.055, 8.547, -13.212], [-0.758, 8.05, -12.163], [-4.561, 5.432, -11.846], [0.591, 5.271, -11.85], [-0.162, 0.19, -11.64], [-6.11, 7.46, -11.67], [1.786, 7.583, -11.551], [-2.018, 6.078, -10.038], [-4.17, 10.55, -9.436], [-2.11, 8.933, -9.655], [-0.011, 4.475, -9.345], [-4.137, 4.658, -9.297], [-6.127, 8.817, -9.396], [-2.159, 2.892, -9.254], [-4.138, 11.765, -7.29], [-0.006, 5.872, -7.27], [-4.155, 5.964, -7.218], [-2.058, 7.311, -7.376], [-6.251, 7.265, -7.285], [2.081, 7.184, -7.233], [-4.156, 4.554, -5.194], [-4.156, 10.455, -5.194], [0.0, 4.554, -5.194], [-2.078, 8.852, -5.194], [2.078, 2.951, -5.194], [-2.078, 2.951, -5.194], [-4.156, 5.901, -3.117], [-2.078, 7.249, -3.117], [4.156, 5.901, -3.117], [-6.233, 7.249, -3.117], [0.0, 5.901, -3.117], [2.078, 7.249, -3.117], [-4.156, 4.554, -1.039], [-4.156, 10.455, -1.039], [0.0, 4.554, -1.039], [-2.078, 8.852, -1.039], [2.078, 2.951, -1.039], [-2.078, 2.951, -1.039], [-4.156, 5.901, 1.039], [-2.078, 7.249, 1.039], [4.156, 5.901, 1.039], [-6.233, 7.249, 1.039], [0.0, 5.901, 1.039], [2.078, 7.249, 1.039], [-4.156, 4.554, 3.117], [-4.156, 10.455, 3.117], [0.0, 4.554, 3.117], [-2.078, 8.852, 3.117], [-6.233, 8.852, 3.117], [-2.078, 2.951, 3.117], [-4.156, 5.901, 5.194], [-2.078, 7.249, 5.194], [4.156, 5.901, 5.194], [-6.233, 7.249, 5.194], [0.0, 5.901, 5.194], [2.078, 7.249, 5.194], [0.017, 4.53, 7.239], [-4.17, 4.548, 7.282], [-4.165, 10.469, 7.283], [-2.098, 8.858, 7.238], [-2.08, 2.962, 7.274], [-6.222, 8.828, 7.292], [0.016, 5.867, 9.287], [-4.201, 5.949, 9.312], [-4.14, 11.874, 9.314], [-2.073, 7.21, 9.343], [2.059, 7.314, 9.462], [-6.236, 7.333, 9.47], [-2.045, 9.252, 10.837], [-0.045, 4.667, 11.446], [-4.08, 10.697, 11.53], [-2.086, 3.148, 11.478], [-4.138, 4.786, 11.541], [-6.272, 8.961, 11.497], [2.016, 6.081, 11.894], [-2.02, 6.348, 12.208], [-6.054, 6.157, 12.847], [-3.826, 8.776, 13.39], [-0.632, 8.881, 13.537], [1.876, 7.7, 13.833], [2.236, 5.271, 15.278], [-4.017, 5.351, 15.504], [-0.928, 5.325, 15.504], [-7.088, 5.12, 15.561], [-5.621, 8.023, 15.616], [-0.336, 2.187, 15.586], [-2.447, 7.962, 15.93], [0.648, 8.077, 16.113], [0.876, 3.977, 17.806], [-2.208, 4.022, 18.011], [-4.348, 9.84, 17.983], [-5.362, 3.969, 17.997], [-6.994, 6.76, 18.215], [2.394, 6.738, 18.247], [-3.92, 6.736, 18.329], [-0.783, 6.718, 18.379], [-0.494, 2.694, 20.404], [0.551, 8.599, 20.406], [-5.758, 8.559, 20.442], [-2.609, 8.578, 20.444], [-4.269, 11.354, 20.792], [0.944, 5.39, 20.742], [-5.332, 5.394, 20.746], [-2.202, 5.425, 20.802]]}, "structure_relaxed_in_r2scan": {"lattice_angstrom": [[4.156, 5.901, 0.0], [-8.311, 5.901, 0.0], [4.897, -1.845, 38.796]], "species": ["Mg", "Mg", "Mg", "Mg", "Mg", "Mg", "Mg", "Mg", "As", "As", "Mg", "Mg", "As", "Mg", "Mg", "Mg", "Mg", "Mg", "As", "As", "Mg", "As", "In", "As", "As", "In", "In", "Al", "Al", "Al", "As", "As", "As", "As", "As", "As", "In", "In", "In", "Al", "As", "Al", "As", "Al", "As", "As", "As", "As", "In", "In", "In", "Al", "As", "Al", "As", "Al", "As", "As", "As", "As", "In", "In", "In", "Al", "As", "Al", "As", "Al", "As", "As", "As", "As", "In", "In", "In", "Al", "Al", "Al", "As", "As", "As", "Mg", "As", "As", "Mg", "As", "Mg", "Mg", "Mg", "Mg", "Mg", "Mg", "As", "Mg", "Mg", "Mg", "Mg", "Mg", "Mg", "Mg", "Mg", "Mg", "Mg", "Mg", "Mg", "Mg", "Mg", "Mg", "Mg", "Mg", "Mg", "Mg", "Mg", "Mg", "Mg", "Mg", "Mg"], "cartesian_positions_angstrom": [[-5.717, 9.184, -16.099], [-0.688, 3.216, -16.087], [-2.708, 9.124, -16.1], [-3.87, 3.193, -15.83], [3.991, 6.123, -15.563], [-5.34, 6.108, -15.522], [0.894, 6.001, -15.529], [-2.196, 5.988, -15.481], [2.581, 4.805, -13.725], [-1.627, 9.913, -13.802], [1.053, 2.558, -13.724], [-1.954, 3.334, -13.448], [-2.059, 5.878, -12.78], [-4.066, 8.519, -13.245], [-0.771, 8.06, -12.19], [-4.575, 5.416, -11.856], [0.562, 5.278, -11.87], [-0.177, 0.203, -11.636], [-6.127, 7.441, -11.664], [1.754, 7.587, -11.538], [-2.031, 6.073, -10.08], [-4.161, 10.55, -9.422], [-2.1, 8.92, -9.661], [-0.011, 4.493, -9.337], [-4.143, 4.676, -9.288], [-6.129, 8.824, -9.415], [-2.166, 2.907, -9.263], [-4.14, 11.77, -7.301], [-0.011, 5.88, -7.273], [-4.149, 5.968, -7.223], [-2.058, 7.317, -7.343], [-6.246, 7.273, -7.288], [2.076, 7.197, -7.228], [-4.156, 4.554, -5.194], [-4.156, 10.455, -5.194], [0.0, 4.554, -5.194], [-2.078, 8.852, -5.194], [2.078, 2.951, -5.194], [-2.078, 2.951, -5.194], [-4.156, 5.901, -3.117], [-2.078, 7.249, -3.117], [4.156, 5.901, -3.117], [-6.233, 7.249, -3.117], [0.0, 5.901, -3.117], [2.078, 7.249, -3.117], [-4.156, 4.554, -1.039], [-4.156, 10.455, -1.039], [0.0, 4.554, -1.039], [-2.078, 8.852, -1.039], [2.078, 2.951, -1.039], [-2.078, 2.951, -1.039], [-4.156, 5.901, 1.039], [-2.078, 7.249, 1.039], [4.156, 5.901, 1.039], [-6.233, 7.249, 1.039], [0.0, 5.901, 1.039], [2.078, 7.249, 1.039], [-4.156, 4.554, 3.117], [-4.156, 10.455, 3.117], [0.0, 4.554, 3.117], [-2.078, 8.852, 3.117], [-6.233, 8.852, 3.117], [-2.078, 2.951, 3.117], [-4.156, 5.901, 5.194], [-2.078, 7.249, 5.194], [4.156, 5.901, 5.194], [-6.233, 7.249, 5.194], [0.0, 5.901, 5.194], [2.078, 7.249, 5.194], [0.014, 4.536, 7.236], [-4.172, 4.551, 7.266], [-4.164, 10.47, 7.265], [-2.095, 8.856, 7.246], [-2.081, 2.959, 7.29], [-6.225, 8.837, 7.294], [-0.001, 5.875, 9.303], [-4.196, 5.95, 9.31], [-4.142, 11.864, 9.313], [-2.081, 7.219, 9.3], [2.06, 7.302, 9.45], [-6.24, 7.326, 9.432], [-2.055, 9.167, 10.924], [-0.052, 4.69, 11.45], [-4.068, 10.709, 11.518], [-2.084, 3.162, 11.461], [-4.141, 4.791, 11.513], [-6.266, 8.968, 11.452], [2.025, 6.08, 11.938], [-2.059, 6.292, 12.478], [-6.032, 6.153, 12.892], [-3.85, 8.788, 13.417], [-0.617, 8.906, 13.55], [1.896, 7.748, 13.838], [2.267, 5.322, 15.355], [-3.97, 5.336, 15.512], [-0.93, 5.306, 15.478], [-7.077, 5.105, 15.568], [-5.602, 7.99, 15.688], [-0.343, 2.142, 15.654], [-2.446, 7.943, 15.94], [0.654, 8.062, 16.122], [0.883, 3.955, 17.83], [-2.21, 4.016, 18.002], [-4.357, 9.856, 17.981], [-5.36, 3.964, 17.984], [-7.013, 6.756, 18.235], [2.4, 6.737, 18.254], [-3.91, 6.723, 18.326], [-0.785, 6.709, 18.36], [-0.492, 2.688, 20.386], [0.567, 8.57, 20.377], [-5.772, 8.565, 20.447], [-2.622, 8.581, 20.441], [-4.263, 11.356, 20.771], [0.936, 5.397, 20.708], [-5.325, 5.408, 20.724], [-2.176, 5.407, 20.787]]}}, {"contact_face": "(10-10)", "contact_strains_percent": [6.8, -6.6], "area_angstrom2": 49.0, "formula": "Al12As28In11Mg33", "electron_barrier_eV": 0.3, "hole_barrier_eV": 1.06, "interface_energy_J_per_m2": -0.65, "k_mesh": [4, 4, 1], "largest_force_eV_per_angstrom": 0.06, "relaxation_settled": true, "thickest_mixed_layer_angstrom": 2.7, "contact_atoms": 33, "contact_atoms_over_3.6_angstrom_from_the_semiconductors": 16, "structure_from_the_learned_potential": {"lattice_angstrom": [[0.0, 5.901, 0.0], [-8.311, 0.0, 0.0], [3.143, -1.269, 41.549]], "species": ["Mg", "Mg", "Mg", "As", "Mg", "Mg", "Mg", "Mg", "As", "As", "Mg", "Mg", "As", "Al", "Al", "As", "As", "As", "In", "In", "Al", "Al", "As", "As", "As", "As", "In", "In", "Al", "As", "Al", "As", "As", "As", "In", "In", "Al", "As", "Al", "As", "As", "As", "In", "In", "Al", "As", "Al", "As", "As", "As", "In", "In", "Al", "Al", "As", "As", "Mg", "As", "As", "In", "Mg", "Mg", "As", "Mg", "Mg", "Mg", "Mg", "Mg", "Mg", "Mg", "Mg", "Mg", "Mg", "Mg", "Mg", "Mg", "Mg", "Mg", "Mg", "Mg", "Mg", "Mg", "Mg", "Mg"], "cartesian_positions_angstrom": [[-1.311, 3.793, -18.003], [-6.718, 5.322, -17.573], [-3.943, 0.966, -17.673], [-2.175, 2.135, -15.983], [-4.66, 3.438, -15.885], [-7.8, 2.797, -15.715], [-6.193, 0.435, -14.454], [-2.039, 0.263, -14.215], [-8.263, 4.729, -13.607], [-4.179, 4.778, -13.553], [-2.091, 3.19, -13.455], [-6.214, 3.198, -13.154], [-2.064, 1.395, -11.561], [0.003, 5.906, -11.394], [-4.147, 5.952, -11.346], [-6.234, 1.35, -11.428], [0.002, 4.549, -9.343], [-4.142, 4.538, -9.338], [-2.064, 2.949, -9.37], [-6.234, 2.953, -9.314], [-0.004, 5.9, -7.257], [-4.147, 5.897, -7.257], [-2.075, 1.349, -7.3], [-6.23, 1.333, -7.272], [-4.156, 4.554, -5.194], [0.0, 4.554, -5.194], [-6.233, 2.951, -5.194], [-2.078, 2.951, -5.194], [-4.156, 0.0, -3.117], [-6.233, 1.348, -3.117], [0.0, 0.0, -3.117], [-2.078, 1.348, -3.117], [-4.156, 4.554, -1.039], [0.0, 4.554, -1.039], [-6.233, 2.951, -1.039], [-2.078, 2.951, -1.039], [-4.156, 0.0, 1.039], [-6.233, 1.348, 1.039], [0.0, 0.0, 1.039], [-2.078, 1.348, 1.039], [-4.156, 4.554, 3.117], [0.0, 4.554, 3.117], [-6.233, 2.951, 3.117], [-2.078, 2.951, 3.117], [-4.156, 0.0, 5.194], [-6.233, 1.348, 5.194], [0.0, 0.0, 5.194], [-2.078, 1.348, 5.194], [-0.005, 4.55, 7.27], [-4.157, 4.534, 7.244], [-6.244, 2.946, 7.28], [-2.075, 2.958, 7.264], [-0.065, 5.901, 9.322], [-4.1, 5.884, 9.283], [-6.234, 1.307, 9.427], [-2.089, 1.413, 9.386], [-6.202, 3.111, 11.295], [-0.089, 4.574, 11.461], [-4.109, 4.649, 11.409], [-2.184, 2.684, 11.772], [-6.272, 6.057, 11.917], [-2.114, 5.783, 12.718], [-6.287, 1.993, 13.71], [-8.011, 3.931, 14.216], [-4.825, 6.124, 14.959], [-2.259, 2.149, 14.784], [-7.856, 0.898, 15.552], [-4.993, 3.245, 15.648], [-2.145, 5.076, 15.684], [-0.684, 3.086, 17.415], [-6.341, 5.074, 17.596], [-3.511, 1.229, 17.538], [-3.496, 4.169, 18.32], [-0.776, 6.013, 18.361], [-6.294, 2.124, 18.321], [-2.144, 2.133, 20.12], [-7.659, 4.056, 20.419], [-4.898, 6.129, 20.289], [-4.793, 3.196, 21.047], [-2.155, 5.104, 21.074], [-7.696, 1.083, 21.011], [-3.491, 1.124, 23.036], [-1.035, 2.85, 22.759], [-6.115, 5.429, 23.18]]}, "structure_relaxed_in_r2scan": {"lattice_angstrom": [[0.0, 5.901, 0.0], [-8.311, 0.0, 0.0], [3.182, -1.041, 41.787]], "species": ["Mg", "Mg", "Mg", "As", "Mg", "Mg", "Mg", "Mg", "As", "As", "Mg", "Mg", "As", "Al", "Al", "As", "As", "As", "In", "In", "Al", "Al", "As", "As", "As", "As", "In", "In", "Al", "As", "Al", "As", "As", "As", "In", "In", "Al", "As", "Al", "As", "As", "As", "In", "In", "Al", "As", "Al", "As", "As", "As", "In", "In", "Al", "Al", "As", "As", "Mg", "As", "As", "In", "Mg", "Mg", "As", "Mg", "Mg", "Mg", "Mg", "Mg", "Mg", "Mg", "Mg", "Mg", "Mg", "Mg", "Mg", "Mg", "Mg", "Mg", "Mg", "Mg", "Mg", "Mg", "Mg", "Mg"], "cartesian_positions_angstrom": [[-1.3, 3.429, -18.155], [-6.677, 5.168, -17.739], [-3.849, 0.98, -17.814], [-2.176, 2.148, -15.93], [-4.624, 3.473, -15.952], [-7.789, 2.89, -15.786], [-6.236, 0.26, -14.766], [-2.018, 0.259, -14.204], [-8.264, 4.733, -13.532], [-4.188, 4.813, -13.544], [-2.108, 3.211, -13.444], [-6.195, 3.149, -13.241], [-2.077, 1.414, -11.534], [0.005, 5.942, -11.374], [-4.171, 5.98, -11.355], [-6.243, 1.393, -11.409], [-0.003, 4.572, -9.322], [-4.153, 4.565, -9.332], [-2.074, 2.977, -9.381], [-6.238, 2.974, -9.327], [-0.004, 5.917, -7.255], [-4.15, 5.913, -7.261], [-2.078, 1.37, -7.298], [-6.231, 1.356, -7.267], [-4.156, 4.554, -5.194], [0.0, 4.554, -5.194], [-6.233, 2.951, -5.194], [-2.078, 2.951, -5.194], [-4.156, 0.0, -3.117], [-6.233, 1.348, -3.117], [0.0, 0.0, -3.117], [-2.078, 1.348, -3.117], [-4.156, 4.554, -1.039], [0.0, 4.554, -1.039], [-6.233, 2.951, -1.039], [-2.078, 2.951, -1.039], [-4.156, 0.0, 1.039], [-6.233, 1.348, 1.039], [0.0, 0.0, 1.039], [-2.078, 1.348, 1.039], [-4.156, 4.554, 3.117], [0.0, 4.554, 3.117], [-6.233, 2.951, 3.117], [-2.078, 2.951, 3.117], [-4.156, 0.0, 5.194], [-6.233, 1.348, 5.194], [0.0, 0.0, 5.194], [-2.078, 1.348, 5.194], [-0.006, 4.55, 7.262], [-4.164, 4.532, 7.238], [-6.248, 2.94, 7.292], [-2.078, 2.96, 7.268], [-0.066, 5.891, 9.334], [-4.107, 5.878, 9.295], [-6.24, 1.307, 9.416], [-2.091, 1.409, 9.37], [-6.206, 3.101, 11.31], [-0.088, 4.563, 11.447], [-4.107, 4.642, 11.406], [-2.166, 2.682, 11.759], [-6.286, 6.046, 11.918], [-2.092, 5.751, 12.751], [-6.286, 1.98, 13.693], [-7.855, 3.99, 14.441], [-4.862, 6.077, 14.958], [-2.226, 2.148, 14.765], [-7.827, 0.96, 15.59], [-4.951, 3.184, 15.632], [-2.148, 5.071, 15.7], [-0.739, 3.075, 17.482], [-6.371, 5.018, 17.509], [-3.535, 1.206, 17.565], [-3.53, 4.136, 18.351], [-0.786, 6.023, 18.374], [-6.326, 2.068, 18.254], [-2.162, 2.13, 20.188], [-7.664, 4.054, 20.312], [-4.894, 6.135, 20.249], [-4.838, 3.18, 21.038], [-2.188, 5.081, 21.067], [-7.718, 1.096, 21.048], [-3.46, 1.172, 23.033], [-0.913, 3.01, 22.833], [-6.125, 5.295, 23.011]]}}, {"contact_face": "(0001)", "contact_strains_percent": [4.3, -2.5], "area_angstrom2": 98.1, "formula": "Al20As50In22Mg67", "electron_barrier_eV": 0.17, "hole_barrier_eV": 1.19, "interface_energy_J_per_m2": -0.41, "rough_electron_barriers_at_the_semiconductors_upper_and_lower_faces_from_the_field_in_its_middle_eV": [0.42, -0.07], "depth_of_the_deepest_atom_whose_bonding_differs_from_the_bulks_angstrom": 4.1, "k_mesh": [4, 2, 1], "largest_force_eV_per_angstrom": 0.051, "relaxation_settled": true, "thickest_mixed_layer_angstrom": 5.6, "contact_atoms": 67, "contact_atoms_over_3.6_angstrom_from_the_semiconductors": 26, "structure_from_the_learned_potential": {"lattice_angstrom": [[8.311, 0.0, 0.0], [0.0, 11.803, 0.0], [-2.455, 5.469, 39.579]], "species": ["Mg", "Mg", "Mg", "Mg", "Mg", "Mg", "Mg", "Mg", "Mg", "Mg", "Mg", "As", "As", "As", "Mg", "Mg", "Mg", "Mg", "Mg", "Mg", "As", "Mg", "As", "As", "As", "Mg", "Mg", "Mg", "As", "As", "In", "In", "In", "In", "Mg", "Al", "Al", "Al", "As", "As", "As", "Al", "As", "As", "As", "As", "As", "In", "In", "In", "In", "Al", "As", "Al", "As", "Al", "As", "Al", "As", "As", "As", "As", "As", "In", "In", "In", "In", "Al", "As", "Al", "As", "Al", "As", "Al", "As", "As", "As", "As", "As", "In", "In", "In", "In", "Al", "As", "Al", "As", "Al", "As", "Al", "As", "As", "As", "As", "As", "In", "In", "In", "In", "Al", "Al", "Al", "Al", "As", "As", "As", "As", "Mg", "Mg", "As", "Mg", "As", "As", "As", "Mg", "Mg", "Mg", "Mg", "Mg", "Mg", "Mg", "Mg", "Mg", "Mg", "As", "In", "Mg", "Mg", "Mg", "Mg", "Mg", "Mg", "Mg", "Mg", "Mg", "Mg", "In", "Mg", "Mg", "Mg", "Mg", "Mg", "Mg", "Mg", "Mg", "Mg", "Mg", "Mg", "Mg", "Mg", "Mg", "Mg", "Mg", "Mg", "Mg", "Mg", "Mg", "Mg", "Mg"], "cartesian_positions_angstrom": [[7.267, 10.633, -15.782], [2.054, 0.145, -15.564], [4.249, 9.712, -15.625], [3.547, 6.56, -15.524], [2.705, 3.346, -15.525], [0.485, 5.61, -15.488], [5.682, 4.473, -15.486], [4.976, 1.317, -15.538], [1.305, 8.674, -15.325], [8.066, 2.297, -15.41], [6.494, 7.632, -15.421], [6.768, 0.416, -13.826], [2.696, 10.322, -13.454], [0.844, 4.077, -13.388], [4.612, 8.222, -12.887], [3.637, 4.582, -12.812], [2.074, 1.727, -12.869], [0.18, 10.557, -12.426], [4.665, 11.641, -12.335], [7.188, 2.588, -12.308], [7.129, 8.391, -11.726], [0.534, 6.264, -11.748], [4.575, 2.457, -11.314], [3.274, 6.666, -11.227], [0.461, 0.91, -10.885], [5.741, 6.829, -10.048], [6.325, 0.676, -9.878], [2.879, 0.853, -9.842], [7.747, 4.945, -9.542], [4.524, 10.541, -9.54], [2.108, 8.922, -9.754], [2.64, 4.744, -9.353], [7.329, 9.538, -9.144], [5.412, 3.733, -8.872], [0.543, 2.679, -8.967], [8.3, 11.601, -7.338], [8.273, 5.974, -7.282], [4.25, 11.726, -7.304], [6.26, 7.428, -7.413], [6.275, 1.473, -7.376], [2.105, 7.293, -7.408], [4.209, 5.98, -7.164], [2.065, 1.262, -7.32], [8.311, 10.455, -5.194], [8.311, 4.554, -5.194], [4.156, 10.455, -5.194], [4.156, 4.554, -5.194], [6.233, 8.852, -5.194], [6.233, 2.951, -5.194], [2.078, 8.852, -5.194], [2.078, 2.951, -5.194], [8.311, 0.0, -3.117], [6.233, 7.249, -3.117], [8.311, 5.901, -3.117], [6.233, 1.348, -3.117], [4.156, 0.0, -3.117], [2.078, 7.249, -3.117], [4.156, 5.901, -3.117], [2.078, 1.348, -3.117], [8.311, 10.455, -1.039], [8.311, 4.554, -1.039], [4.156, 10.455, -1.039], [4.156, 4.554, -1.039], [6.233, 8.852, -1.039], [6.233, 2.951, -1.039], [2.078, 8.852, -1.039], [2.078, 2.951, -1.039], [8.311, 0.0, 1.039], [6.233, 7.249, 1.039], [8.311, 5.901, 1.039], [6.233, 1.348, 1.039], [4.156, 0.0, 1.039], [2.078, 7.249, 1.039], [4.156, 5.901, 1.039], [2.078, 1.348, 1.039], [8.311, 10.455, 3.117], [8.311, 4.554, 3.117], [4.156, 10.455, 3.117], [4.156, 4.554, 3.117], [6.233, 8.852, 3.117], [6.233, 2.951, 3.117], [2.078, 8.852, 3.117], [2.078, 2.951, 3.117], [8.311, 0.0, 5.194], [6.233, 7.249, 5.194], [8.311, 5.901, 5.194], [6.233, 1.348, 5.194], [4.156, 0.0, 5.194], [2.078, 7.249, 5.194], [4.156, 5.901, 5.194], [2.078, 1.348, 5.194], [4.105, 4.512, 7.236], [8.294, 10.484, 7.273], [0.034, 4.518, 7.274], [4.177, 10.501, 7.317], [2.086, 8.915, 7.212], [6.221, 2.997, 7.232], [6.229, 8.855, 7.264], [2.072, 2.868, 7.328], [-0.001, 11.898, 9.299], [4.172, 5.836, 9.293], [-0.005, 5.918, 9.302], [4.116, 11.885, 9.388], [6.211, 7.174, 9.266], [2.097, 7.255, 9.312], [6.224, 1.488, 9.459], [2.056, 1.431, 9.533], [2.008, 9.247, 10.944], [6.16, 8.719, 11.214], [8.129, 10.423, 11.284], [6.306, 3.365, 11.339], [4.147, 4.67, 11.498], [4.173, 10.47, 11.553], [0.068, 4.917, 11.631], [2.09, 3.011, 11.62], [6.227, 0.278, 11.835], [2.246, 6.337, 11.873], [5.031, 6.289, 13.46], [8.096, 7.126, 13.598], [0.374, 11.13, 13.712], [3.69, 11.8, 13.821], [8.181, 3.689, 13.966], [2.754, 8.62, 13.861], [5.864, 9.396, 14.026], [1.695, 1.692, 13.968], [5.791, 2.067, 14.117], [2.197, 3.394, 16.071], [5.287, 4.425, 16.117], [0.619, 8.904, 16.141], [2.926, 6.557, 16.091], [6.749, 11.131, 16.275], [5.946, 7.523, 16.298], [1.476, 0.283, 16.342], [8.291, 5.56, 16.37], [3.794, 9.899, 16.373], [4.468, 1.344, 16.566], [7.504, 2.376, 16.653], [3.324, 4.847, 18.714], [0.372, 3.826, 18.974], [5.635, 2.773, 19.015], [4.08, 8.052, 18.855], [1.08, 7.036, 18.837], [6.363, 5.899, 18.877], [4.848, 11.279, 18.98], [1.802, 10.21, 18.856], [7.082, 9.14, 18.826], [2.56, 1.647, 18.879], [7.853, 0.524, 18.963], [1.488, 5.276, 21.5], [6.791, 4.156, 21.537], [3.624, 3.054, 21.372], [2.191, 8.454, 21.442], [7.462, 7.371, 21.471], [4.466, 6.28, 21.376], [2.92, 11.66, 21.47], [8.202, 10.563, 21.509], [5.194, 9.499, 21.557], [0.634, 1.966, 21.488], [5.933, 0.965, 21.561]]}, "structure_relaxed_in_r2scan": {"lattice_angstrom": [[8.311, 0.0, 0.0], [0.0, 11.803, 0.0], [-2.388, 5.388, 39.529]], "species": ["Mg", "Mg", "Mg", "Mg", "Mg", "Mg", "Mg", "Mg", "Mg", "Mg", "Mg", "As", "As", "As", "Mg", "Mg", "Mg", "Mg", "Mg", "Mg", "As", "Mg", "As", "As", "As", "Mg", "Mg", "Mg", "As", "As", "In", "In", "In", "In", "Mg", "Al", "Al", "Al", "As", "As", "As", "Al", "As", "As", "As", "As", "As", "In", "In", "In", "In", "Al", "As", "Al", "As", "Al", "As", "Al", "As", "As", "As", "As", "As", "In", "In", "In", "In", "Al", "As", "Al", "As", "Al", "As", "Al", "As", "As", "As", "As", "As", "In", "In", "In", "In", "Al", "As", "Al", "As", "Al", "As", "Al", "As", "As", "As", "As", "As", "In", "In", "In", "In", "Al", "Al", "Al", "Al", "As", "As", "As", "As", "Mg", "Mg", "As", "Mg", "As", "As", "As", "Mg", "Mg", "Mg", "Mg", "Mg", "Mg", "Mg", "Mg", "Mg", "Mg", "As", "In", "Mg", "Mg", "Mg", "Mg", "Mg", "Mg", "Mg", "Mg", "Mg", "Mg", "In", "Mg", "Mg", "Mg", "Mg", "Mg", "Mg", "Mg", "Mg", "Mg", "Mg", "Mg", "Mg", "Mg", "Mg", "Mg", "Mg", "Mg", "Mg", "Mg", "Mg", "Mg", "Mg"], "cartesian_positions_angstrom": [[7.259, 10.69, -15.776], [2.044, 0.136, -15.565], [4.244, 9.772, -15.62], [3.5, 6.619, -15.529], [2.672, 3.369, -15.524], [0.45, 5.631, -15.438], [5.636, 4.489, -15.484], [4.915, 1.329, -15.55], [1.282, 8.705, -15.293], [8.04, 2.301, -15.397], [6.496, 7.689, -15.383], [6.685, 0.477, -13.825], [2.7, 10.36, -13.436], [0.848, 4.087, -13.327], [4.587, 8.241, -12.944], [3.615, 4.627, -12.883], [2.05, 1.698, -12.927], [0.133, 10.61, -12.665], [4.644, 11.648, -12.3], [7.197, 2.6, -12.265], [7.161, 8.482, -11.774], [0.575, 6.364, -11.812], [4.596, 2.55, -11.261], [3.375, 6.688, -11.146], [0.443, 0.84, -10.868], [5.859, 7.072, -9.999], [6.279, 0.707, -9.876], [2.862, 0.955, -9.839], [7.777, 4.967, -9.571], [4.432, 10.633, -9.555], [2.325, 8.808, -9.668], [2.562, 4.654, -9.452], [7.99, 9.879, -9.466], [5.39, 3.858, -8.877], [0.453, 2.659, -8.931], [8.272, 11.636, -7.306], [8.233, 5.988, -7.298], [4.227, 11.729, -7.318], [6.229, 7.432, -7.392], [6.272, 1.461, -7.367], [2.134, 7.246, -7.364], [4.253, 5.954, -7.168], [2.051, 1.276, -7.292], [8.311, 10.455, -5.194], [8.311, 4.554, -5.194], [4.156, 10.455, -5.194], [4.156, 4.554, -5.194], [6.233, 8.852, -5.194], [6.233, 2.951, -5.194], [2.078, 8.852, -5.194], [2.078, 2.951, -5.194], [8.311, 0.0, -3.117], [6.233, 7.249, -3.117], [8.311, 5.901, -3.117], [6.233, 1.348, -3.117], [4.156, 0.0, -3.117], [2.078, 7.249, -3.117], [4.156, 5.901, -3.117], [2.078, 1.348, -3.117], [8.311, 10.455, -1.039], [8.311, 4.554, -1.039], [4.156, 10.455, -1.039], [4.156, 4.554, -1.039], [6.233, 8.852, -1.039], [6.233, 2.951, -1.039], [2.078, 8.852, -1.039], [2.078, 2.951, -1.039], [8.311, 0.0, 1.039], [6.233, 7.249, 1.039], [8.311, 5.901, 1.039], [6.233, 1.348, 1.039], [4.156, 0.0, 1.039], [2.078, 7.249, 1.039], [4.156, 5.901, 1.039], [2.078, 1.348, 1.039], [8.311, 10.455, 3.117], [8.311, 4.554, 3.117], [4.156, 10.455, 3.117], [4.156, 4.554, 3.117], [6.233, 8.852, 3.117], [6.233, 2.951, 3.117], [2.078, 8.852, 3.117], [2.078, 2.951, 3.117], [8.311, 0.0, 5.194], [6.233, 7.249, 5.194], [8.311, 5.901, 5.194], [6.233, 1.348, 5.194], [4.156, 0.0, 5.194], [2.078, 7.249, 5.194], [4.156, 5.901, 5.194], [2.078, 1.348, 5.194], [4.11, 4.513, 7.224], [8.297, 10.481, 7.261], [0.03, 4.528, 7.265], [4.177, 10.502, 7.302], [2.089, 8.912, 7.241], [6.225, 2.994, 7.257], [6.232, 8.854, 7.282], [2.07, 2.878, 7.339], [0.002, 11.899, 9.302], [4.167, 5.842, 9.293], [0.001, 5.916, 9.319], [4.124, 11.891, 9.385], [6.216, 7.173, 9.268], [2.096, 7.254, 9.315], [6.234, 1.49, 9.454], [2.059, 1.443, 9.524], [1.994, 9.209, 11.024], [6.141, 8.754, 11.202], [8.132, 10.438, 11.263], [6.318, 3.336, 11.398], [4.162, 4.664, 11.464], [4.161, 10.499, 11.493], [0.08, 4.91, 11.634], [2.115, 2.998, 11.645], [6.228, 0.26, 11.888], [2.27, 6.313, 11.925], [5.048, 6.259, 13.464], [8.12, 7.1, 13.608], [0.409, 11.11, 13.706], [3.725, 11.759, 13.842], [8.198, 3.667, 13.983], [2.755, 8.618, 13.898], [5.891, 9.341, 14.028], [1.729, 1.685, 14.024], [5.798, 2.05, 14.158], [2.195, 3.4, 16.102], [5.27, 4.4, 16.105], [0.577, 8.909, 16.16], [2.887, 6.535, 16.081], [6.698, 11.18, 16.188], [5.904, 7.494, 16.335], [1.462, 0.265, 16.352], [8.276, 5.561, 16.378], [3.784, 9.88, 16.408], [4.418, 1.357, 16.556], [7.496, 2.332, 16.646], [3.314, 4.838, 18.696], [0.384, 3.82, 18.938], [5.635, 2.76, 19.005], [4.049, 8.04, 18.859], [1.064, 7.037, 18.845], [6.351, 5.886, 18.879], [4.831, 11.278, 18.975], [1.798, 10.186, 18.85], [7.046, 9.137, 18.782], [2.55, 1.635, 18.877], [7.833, 0.492, 18.934], [1.507, 5.26, 21.447], [6.809, 4.148, 21.474], [3.66, 3.048, 21.334], [2.191, 8.425, 21.405], [7.461, 7.326, 21.432], [4.473, 6.245, 21.338], [2.932, 11.649, 21.427], [8.194, 10.538, 21.444], [5.186, 9.441, 21.512], [0.642, 1.957, 21.436], [5.956, 0.944, 21.538]]}}], "notes_on_the_results": {"notes": ["in cells 1, 2, 3 and 4 the two interfaces together are rich in the semiconductor's anions, as the search could choose among a face's endings and add atoms; a real contact with fewer to draw on could have another barrier", "at electron barriers under 0.08 eV the Fermi level is inside r²SCAN's own conduction band, whose electrons may hold the barrier up", "in all of its cells the two crystals have mixed, so the interface isn't abrupt: the barrier there is that of the mixed layer found, and not of the contact's own crystal and face, and the interface energy includes the heat of that reaction, as far as this thin cell and short search let it go", "the search could add or remove atoms at the chemical potentials given, as if from a reservoir, and the interface energy includes what that gained; had the two crystals been their only source, with pure elements left over or the alloy's proportions shifted, the same cells would give −0.28 J/m², or less if those elements reacted in turn"]}, "run_times": ["structure search with the learned potential PET-MAD, 5 runs (84 to 159 atoms): 336 to 817 s each on 16 vCPUs (AMD EPYC, Intel Xeon).", "r²SCAN relaxation in our DFT code, 4 runs (84 to 159 atoms): 78 to 325 s each on 16 vCPUs (AMD EPYC).", "r²SCAN single point in our DFT code (117 atoms): 495 s on 16 vCPUs (AMD EPYC).", "r²SCAN single point in our DFT code, 3 runs (84 to 159 atoms): 87 to 430 s each on 16 vCPUs (AMD EPYC, Intel Xeon)."]}